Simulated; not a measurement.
{"formula": "Sc2FeSi2", "space_group": "C2/m", "property": "relaxed structure and formation energy", "method": {"name": "r²SCAN", "program": "dft", "known_error": "On magnetic metals in our tests, it missed measured formation enthalpies by 0.08 eV per atom and volumes by 2% on average."}, "notes": ["A learned potential took the relaxation's first steps, and DFT finished it. No distortion of lower symmetry was looked for, except any that an order of spins or orbitals brings, so the crystal may be unstable against one.", "The hull is built from a list of measured and predicted phases of these elements, in the same method. Most of those were relaxed by a learned potential and then loosely by DFT, which in a few left the potential's cell as it was.", "In our tests the cohesive energies of 22 transition metals missed by 0.4 eV per atom on average, and a compound carries its elements' errors in proportion.", "The states at the Fermi level are averaged over about 0.1 eV.", "A label such as Sc1 counts that element's sites, in the structure's order.", "The formation energy is relative to hcp Sc (ferromagnetic in r²SCAN, unlike the real metal; the moments lower it by about 40 meV per atom), ferromagnetic bcc Fe and diamond Si.", "Our list of phases has no other structure of this formula, so none was compared.", "r²SCAN puts the magnetic metals Cr, Fe and Co too low in energy beside many of their compounds, so one that has been made can seem unstable, most of all where that element is among its competing phases. In our tests, the formation energies of CoSb, Co₂P, Zr₂Co, HfCo₂, FeGe, FeSi and Cr₃Si lay about 0.1 to 0.2 eV per atom above measured ones, but those of Pt's alloys with Cr or Fe (CrPt₃, FePt, FePt₃ and Fe₃Pt) lay about as far below.", "r²SCAN can give a metal moments that are too large, or that the real one lacks, and can choose the wrong order."], "caution": "Some of these results are doubtful; see the notes after them.", "structure": {"cell": {"a": 9.895, "b": 3.986, "c": 9.471, "beta": 118.22}, "sites": [["Sc", "4i", 0.0028, 0, 0.3282], ["Sc", "4i", 0.1859, 0, 0.1066], ["Fe", "4i", 0.274, 0, 0.633], ["Si", "4i", 0.3557, 0, 0.4348], ["Si", "4i", 0.4893, 0, 0.1219]], "relaxed_in": "r²SCAN", "before_relaxation": {"source": "a calculated one from the Materials Project", "space_group": "C2/m", "cell": {"a": 9.846, "b": 3.979, "c": 9.396, "beta": 118.75}, "sites": [["Sc", "4i", 0.0005, 0, 0.3292], ["Sc", "4i", 0.1852, 0, 0.1075], ["Fe", "4i", 0.2699, 0, 0.6253], ["Si", "4i", 0.3522, 0, 0.4347], ["Si", "4i", 0.4942, 0, 0.1266]]}}, "values": {"formation_energy_eV_per_atom": -0.722, "energy_above_hull_meV_per_atom": 0, "cohesive_energy_eV_per_atom": 5.13, "band_gap_eV": 0.0, "states_at_fermi_level_per_eV_per_atom": 0.39, "unenhanced_sommerfeld_coefficient_mJ_per_K2_per_mol_of_atoms": 0.92, "density_g_per_cm3": 4.07, "volume_Å3_per_atom": 16.46, "magnetic_order": "antiferromagnetic", "kind_of_order_is_decided_in_this_method": true, "net_moment_μB_per_formula_unit": 0.0, "dimensions_of_bonding": 3, "is_polar": false, "nearest_neighbours_Å": {"Fe–Si": 2.29, "Sc–Si": 2.75}, "neighbours": {"Sc1": "7 Si at 2.75 to 3.14 Å, 4 Fe (3 at 2.87 and 1 at 2.93 Å) and 5 Sc at 3.28 to 3.63 Å", "Sc2": "6 Si at 2.75 to 2.94 Å, 2 Fe at 3.05 Å and 7 Sc at 3.25 to 3.63 Å", "Fe": "4 Si (2 at 2.29, 1 at 2.37 and 1 at 2.39 Å) and 6 Sc (3 at 2.87, 1 at 2.93 and 2 at 3.05 Å)", "Si1": "3 Fe (2 at 2.29 and 1 at 2.37 Å), 1 Si at 2.52 Å and 5 Sc (1 at 2.75, 2 at 2.83 and 2 at 2.92 Å)", "Si2": "1 Fe at 2.39 Å, 1 Si at 2.42 Å (Fe–Si–Si 116°) and 7 Sc at 2.75 to 2.94 Å"}, "shortest_distances_of_other_pairs_Å": {"Fe–Fe": 3.07}, "lowest_mixture_of_other_formulas": [{"formula": "Sc3Fe2Si3", "space_group": "Cmcm", "share_of_atoms": 0.533, "formation_energy_eV_per_atom": -0.675, "structure_is_from": "the Materials Project"}, {"formula": "Sc3FeSi3", "space_group": "C2/m", "share_of_atoms": 0.467, "formation_energy_eV_per_atom": -0.762, "structure_is_by_analogy": true}], "energy_above_that_mixture_meV_per_atom": -6}, "notes_on_the_results": {"notes": ["The relaxed crystal is itself among the listed phases, one from the Materials Project, and the Materials Project or the COD lists a sample in its space group.", "In its magnetic order, a distortion shifts atoms by up to 0.03 Å, which is averaged out in the structure that is given."]}, "run_times": {"relaxation_and_ground_state": ["r²SCAN single point, 2 runs (10 atoms): 24 s (288 k-points, light settings) and 48 s (64 k-points, spin-polarised) on 4 vCPUs (Intel Xeon).", "r²SCAN single point, 26 runs (spin-polarised): from 14 s (10 atoms, 288 k-points, light settings) to 81 s (20 atoms, 160 k-points, light settings) on 16 vCPUs, summing to 16 min.", "r²SCAN relaxation, with its SCF unconverged (10 atoms, 288 k-points, spin-polarised): 73 s on 16 vCPUs (AMD EPYC).", "r²SCAN relaxation, 4 runs: from 68 s (10 atoms, 288 k-points, 8 steps) to 6.4 min (10 atoms, 288 k-points, spin-polarised, 8 steps) on 16 vCPUs (AMD EPYC), summing to 11 min.", "r²SCAN single point with band energies (20 atoms, 300 k-points, bands at 370 k-points, spin-polarised): 1.7 min on 16 vCPUs (AMD EPYC).", "Together these used 8.0 vCPU-hours."]}}